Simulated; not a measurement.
{"formula": "ScCoIrAl", "space_group": "F-43m", "property": "plasma frequency and Fermi velocity", "method": {"name": "r²SCAN", "program": "The DFT code and BoltzTraP2 26.3.1", "known_error": "In our tests on 28 metals, its plasma frequencies missed the measured ones by 13% in the median and were mostly too high, most of all in the magnets Fe and FeSn, at 1.7 and 2.6 times the measured."}, "notes": ["BoltzTraP2 interpolated the bands from 1248 irreducible k-points. The sums over the Fermi surface are at 300 K, without spin–orbit coupling, averaged over magnetic domains. The plasma frequency is Drude's, unscreened. All electrons are taken to have one mean free path λ, which isn't calculated. Correlations that make electrons heavier are left out.", "These are the figures of the magnetic order that is given, and can change much with that order.", "The remaining notes are on the crystal's structure and ground state.", "r²SCAN puts the magnetic metals Cr, Fe and Co too low in energy beside many of their compounds, so one that has been made can seem unstable, most of all where that element is among its competing phases.", "r²SCAN can give a metal moments that are too large, or that the real one lacks, and can choose the wrong order."], "caution": "Some of these results are doubtful; see the notes after them.", "values": {"plasma_frequency_eV": 1.36, "rms_fermi_velocity_1e5_m_per_s": 3.27, "resistivity_times_mean_free_path_1e-16_ohm_m2": 101}, "structure": {"cell": {"a": 6.114}, "sites": [["Sc", "4a", 0, 0, 0], ["Co", "4c", 0.25, 0.25, 0.25], ["Ir", "4d", 0.75, 0.75, 0.75], ["Al", "4b", 0.5, 0.5, 0.5]], "relaxed_in": "r²SCAN", "starting_structure": "a calculated one from the Open Quantum Materials Database"}, "ground_state": {"method": "r²SCAN", "program": "dft", "energy_above_hull_meV_per_atom": 51, "magnetic_order": "antiferromagnetic"}, "notes_on_the_results": {"notes": ["On their own k-mesh, these sums have 0.094 states per eV and atom at the Fermi level.", "In this method it has few carriers, whose number rests on a slight overlap of the bands, so these figures are only rough.", "The remaining notes are on the crystal's structure and ground state.", "In its magnetic order, a distortion strains the crystal by up to 0.2%, which is averaged out in the structure that is given."]}, "run_times": {"this_property": ["r²SCAN single point with band energies, 8 runs (8 atoms, 864 k-points, spin-polarised): from 12 s (bands at 98 k-points) to 36 s (bands at 320 k-points) on 16 vCPUs (AMD EPYC), summing to 3.4 min.", "BoltzTraP2, band interpolation and Boltzmann transport, 4 runs (8 atoms, 10 bands): from 5 s (213 irreducible k-points) to 19 s (1,248 irreducible k-points) on 4 vCPUs (AMD EPYC), summing to 39 s.", "Together these used 57 vCPU-minutes."]}}